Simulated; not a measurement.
{"formula": "BaAl2O4", "space_group": "P6_3", "property": "core-level shift in X-ray photoemission", "of": {"line": "Ba 3d", "reference": "barium, in space group 229"}, "method": {"name": "r²SCAN without spin–orbit coupling, with a core electron taken out of one atom in a supercell of 56 atoms, and the valence electrons relaxed (ΔSCF). Our own script subtracts the reference crystal's result", "program": "VASP 6.6.1, with our DFT code and pydefect 0.10.1 for a charged supercell's images", "known_error": "In our tests on 16 lines of oxides with a gap, 11 shifts were 0.4 to 1.5 eV above the measured ones, by 1.1 on average, and the others, which were Ti's and those of the narrow-gap Bi₂O₂Se, were up to 0.8 below them."}, "notes": ["The hole leaves the supercell charged. The screening part includes a correction of +0.76 eV for its periodic images, with the electrons' permittivity of 2.9 that our DFT code gives in r²SCAN.", "Counted from the valence band's top, as the known error's measurements of such crystals are too, a shift tells as much of that top as of the atom's charge. Counted from the Fermi level, as most spectra are, the line would lie higher by up to that top's real distance from the conduction band. The top is r²SCAN's, whose error differs between kinds of state, so a small shift between two crystals with unlike tops may be the functional's.", "The sites of Ba are numbered as the structure lists them, and a value without a site is the mean over its atoms.", "A positive shift is a higher binding energy than the reference's. The initial-state part is from the level's depth in the ground state, and the screening part is positive where the hole is screened less well than in the reference. Satellites, vibrations and surfaces are left out.", "The level's depth is from the crystal's own cell, and the screening part from two runs of the supercell with the same settings, with the hole and without. There the hole's atom is a species of its own, and the others may have softer PAW files.", "The reference was calculated at its measured structure.", "The remaining notes are on the crystal's structure and ground state.", "The gap in r²SCAN is typically 20 to 30% too narrow, by our tests."], "structure": {"cell": {"a": 10.458, "c": 8.789}, "sites": [["Ba", "2a", 0, 0, 0], ["Ba", "6c", 0.0077, 0.5009, 0.0121], ["Al", "2b", "1/3", "2/3", 0.2018], ["Al", "2b", "1/3", "2/3", 0.8009], ["Al", "6c", 0.1539, 0.3281, 0.7048], ["Al", "6c", 0.1552, 0.3311, 0.3181], ["O", "2b", "1/3", "2/3", 1.0013], ["O", "6c", -0.0031, 0.8197, 0.7342], ["O", "6c", -0.0004, 0.3136, 0.8006], ["O", "6c", 0.1112, 0.3212, 0.5114], ["O", "6c", 0.1818, 0.6846, 0.7439], ["O", "6c", 0.1792, 0.5009, 0.2565]], "relaxed_in": "r²SCAN", "starting_structure": "a measured one from the Crystallography Open Database"}, "values": {"binding_energy_from_the_valence_band_top_eV": 778.34, "binding_energy_shift_eV": -2.16, "initial_state_part_eV": -4.47, "screening_part_eV": 2.31, "binding_energy_from_the_valence_band_top_by_site_eV": {"Ba1": 778.22, "Ba2": 778.38}, "binding_energy_shift_by_site_eV": {"Ba1": -2.28, "Ba2": -2.12}, "initial_state_part_by_site_eV": {"Ba1": -4.58, "Ba2": -4.43}, "screening_part_by_site_eV": {"Ba1": 2.3, "Ba2": 2.31}, "counted_from": "the valence band's top", "reference_counted_from": "the Fermi level"}, "ground_state": {"method": "r²SCAN", "program": "our DFT code", "energy_above_hull_meV_per_atom": 0, "magnetic_order": "none"}, "run_times": {"this_property": ["Our DFT code, r²SCAN DFPT permittivity and Born charges with their ground state (56 atoms, 3×3×3 k-mesh, 3×3×3 k-mesh for the density and further k-points of its own for the field's response): 39 s on 16 vCPUs (AMD EPYC).", "pydefect, image-charge correction: 2 s on 4 vCPUs (AMD EPYC).", "Its runs, timed or not, include those on its reference."]}}